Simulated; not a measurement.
{"formula": "Cs2HgSn3Se8", "space_group": "P2_12_12_1", "property": "relaxed structure and ground state", "method": {"name": "PBE", "program": "dft", "in_general": "The crystal is relaxed with density functional theory in a plane-wave PAW code, using PBE, a GGA functional, with spin. DFT starts from a learned potential's guess (PET-MAD or PET-OMat) where that lies near the starting structure, and from the starting structure too where the guess goes far. A few collinear magnetic orders are tried wherever a moment survives, and the relaxation keeps the starting symmetry unless such an order lowers it. All this is at 0 K, for perfectly ordered crystals, without zero-point energy, spin–orbit coupling, a Hubbard U or long-range dispersion forces."}, "structure": {"cell": {"a": 8.181, "b": 13.663, "c": 18.95}, "sites": [["Cs", "4a", 0.2398, 0.2062, 0.1574], ["Cs", "4a", 0.2484, 0.1271, 0.5506], ["Hg", "4a", 0.0196, 1.0021, 0.3478], ["Sn", "4a", 0.015, 0.4757, 0.6529], ["Sn", "4a", 0.2323, 0.439, 0.9831], ["Sn", "4a", 0.2331, 0.4467, 0.3211], ["Se", "4a", 0.0008, 0.1017, 0.9515], ["Se", "4a", 0.0038, 0.0979, 0.7407], ["Se", "4a", 0.0249, 0.8818, 0.2329], ["Se", "4a", 0.0299, 0.881, 0.4621], ["Se", "4a", 0.2326, 0.6298, 0.1572], ["Se", "4a", 0.2341, 0.6237, 0.9487], ["Se", "4a", 0.2339, 0.8658, 0.8505], ["Se", "4a", 0.234, 0.6306, 0.3562]], "relaxed_in": "PBE", "starting_structure": "a measured one from the Crystallography Open Database", "before_relaxation": {"space_group": "P2_12_12_1", "cell": {"a": 7.92, "b": 12.666, "c": 18.538}, "sites": [["Cs", "4a", 0.2402, 0.1832, 0.1584], ["Cs", "4a", 0.2488, 0.1242, 0.5498], ["Hg", "4a", 0.0189, 0.9973, 0.3472], ["Sn", "4a", 0.01, 0.4798, 0.6531], ["Sn", "4a", 0.2326, 0.4255, 0.9847], ["Sn", "4a", 0.2382, 0.4464, 0.3223], ["Se", "4a", 0.0059, 0.1164, 0.9496], ["Se", "4a", 0.0127, 0.1059, 0.7381], ["Se", "4a", 0.027, 0.8781, 0.2291], ["Se", "4a", 0.0354, 0.8682, 0.4592], ["Se", "4a", 0.2345, 0.6315, 0.1593], ["Se", "4a", 0.2362, 0.6218, 0.9526], ["Se", "4a", 0.2376, 0.8602, 0.8518], ["Se", "4a", 0.2431, 0.6429, 0.3557]]}}, "values": {"volume_Å3_per_atom": 37.83, "density_g_per_cm3": 4.56, "formation_energy_eV_per_atom": -0.616, "band_gap_eV": 1.21, "least_direct_gap_eV": 1.22, "magnetic_order": "none"}, "measured": ["Measured at an unlisted temperature: a = 7.920 Å, b = 12.666 Å and c = 18.538 Å (Morris et al., Chemistry of Materials, 2013; COD 4001815). The relaxed volume is 13.9% larger. In the measured cell, the relaxed fractional coordinates put every atom within 0.30 Å of its measured place. One Cs atom's nearest Cs in the measured crystal lies at 4.38 Å, and in the relaxed one those two lie 4.98 Å apart. Either the calculation or the measurement may be at fault, since published coordinates are often much less sure than the cell."], "notes_on_the_results": {"notes": ["Relaxed Cs₂HgSn₃Se₈: space group P2_12_12_1, 56 atoms in the primitive cell, 37.83 Å³ per atom, 4.56 g/cm³", "Neighbours: Cs1 has 8 Se at 3.80 to 4.43 Å [1 more Se at 4.59 Å]. Cs2 has 9 Se at 3.80 to 4.23 Å. Hg has 4 Se (1 at 2.70, 1 at 2.71 and 2 at 2.73 Å) [HgSe₄ tetrahedron, angles 98 to 116°]. Sn1, Sn2 and Sn3 have 4 Se at 2.51 to 2.63 Å [SnSe₄ tetrahedron, angles 97 to 117°]. Se1, Se2 and Se8 have 2 Sn at 2.58 to 2.63 Å (83 to 100° apart) and 2 Cs at 3.94 to 4.43 Å. Se3 and Se7 have 1 Sn at 2.51 to 2.53 Å, 1 Hg at 2.71 to 2.73 Å (Sn–Se–Hg 96 to 102°) and 2 Cs at 3.80 to 3.92 Å. Se4 has 1 Sn at 2.51 Å, 1 Hg at 2.73 Å (Sn–Se–Hg 96°) and 3 Cs (1 at 3.96, 1 at 4.16 and 1 at 4.32 Å). Se5 has 1 Sn at 2.52 Å, 1 Hg at 2.70 Å (Sn–Se–Hg 105°) and 1 Cs at 3.89 Å. Se6 has 2 Sn at 2.61 and 2.62 Å (83° apart) and 3 Cs (1 at 3.92, 1 at 3.95 and 1 at 4.23 Å). The shortest Sn–Sn distance is 3.46 Å and Hg–Sn 3.88 Å.", "Formation energy: −0.616 eV per atom, from bcc Cs (space group Im-3m), bcc Hg (space group Im-3m; PBE puts this form 12 meV per atom lower than α-Hg), grey Sn (space group Fd-3m) and trigonal Se (space group P3_121).", "Magnetism: no moments survive from a start with parallel spins.", "Band gap (PBE): 1.21 eV, indirect, from a point near k = (0.4, 0.22, 0) to Γ. The least direct gap is 1.22 eV, at Γ. Here k is in the reciprocal axes of the conventional cell."]}, "run_times": {"this_calculation": ["The learned potential PET-MAD, first guess at the structure, which DFT may not use (56 atoms): 12 s on 4 vCPUs (AMD EPYC).", "PBE single point (56 atoms, 6 k-points, spin-polarised): 43 s on 16 vCPUs (AMD EPYC).", "PBE relaxation, 3 runs (56 atoms): from 77 s (24 k-points, 2 steps) to 2.9 min (6 k-points, 5 steps) on 16 vCPUs, summing to 5.4 min.", "PBE single point with band energies, 2 runs (56 atoms, 6 k-points): 3.1 min (bands at 44 k-points) and 3.7 min (bands at 69 k-points) on 16 vCPUs (AMD EPYC).", "Together these used 3.5 vCPU-hours."]}}